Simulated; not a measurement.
{"material": "amorphous B₀.₅Sc₀.₅O₀.₉₁N₀.₃₉ on GaN", "family": "amorphous insulators on GaN and silicon carbide", "design": {"channel": "GaN", "host": "Sc", "guest": "B", "share": 0.5, "nitrogen": 0.3}, "what": "one periodic stack of amorphous B₀.₅Sc₀.₅O₀.₉₁N₀.₃₉ and GaN(0001), with two interfaces", "formula": "Ga120Sc28B28H18N144O57", "method": "Quenched from the melt with the learned potential PET-MAD, and partly relaxed in r²SCAN with the channel's inner planes held. The barriers use this stack's line-up, HSE06 edges for the channel, and dielectric-dependent PBE0 edges for the vibrating glass. The channel is two mirrored halves, whose backs are capped with hydrogen and face each other across a gap.", "check_against_measurements": {"summary": "Barriers for holes were compared with 18 photoemission values from three groups, mostly of simple oxides on GaN. A change of insulator within one group's values was 0.63 eV off, against 1.03 eV for predicting no change, but among the metal oxides alone it was hardly better than predicting no change. Barriers for electrons failed the same check (1.6 eV off, no better than no change), and oxynitrides, the interface's own dipole and the other properties are unchecked.", "properties": {"barrier for holes": {"bar": "missed, with an error in a change of 0.63 eV, where 0.5 was allowed and predicting no change gives 1.03", "least_change_taken_as_resolved": "0.65 eV"}}, "failed": {"barrier for electrons": "an error in a change of 1.63 eV, against a bar of 0.50 and 1.60 for predicting no change"}}, "known_limit": "Against 12 measured cases on GaN and SiC, ten of this method's conduction edges were within about 0.8 eV, as often high as low. MgO's was about 3 eV too low, and that of an oxide of Al and Ti 1.5 eV too high. So a change in the barrier for electrons between insulators was no better than predicting none.", "caveats": ["By our own rule, a cell is partly crystallised if its cations' strongest Bragg peak is over half a perfect crystal's. Glassy ones have 0.15 to 0.4 of it, and some lie between.", "The hybrid's gaps of these glasses can miss those of real films by about 2 eV either way. Silica's is 9.9 eV against a measured 8.9 (Afanas'ev and Stesmans, 2000), and MgO's barriers on GaN are 2.3 eV for holes and 0.1 for electrons, against a measured 1.2 and 2.8 (Supardan and colleagues, 2019)."], "quench_ps": 13.8, "partly_crystallised": false, "strongest_bragg_peak_of_the_cations": 0.186, "barriers_ev": {"electrons": 2.691, "holes": -0.345}, "r2scan_gap_at_one_k_point_ev": 1.069, "largest_force_left_ev_angstrom": 0.12, "structure_from_learned_potential": {"lattice_angstrom": [[9.567, 5.524, 0.0], [-9.567, 5.524, 0.0], [0.0, 0.0, 45.817]], "sites_fractional": [["Ga", 0.0041, 0.5013, 0.6109], ["Ga", 0.1701, 0.8326, 0.6144], ["Ga", 0.0001, 0.9998, 0.6122], ["Ga", 0.1695, 0.3349, 0.6105], ["Ga", 0.341, 0.6704, 0.6115], ["Ga", 0.3351, 0.1641, 0.6147], ["Ga", 0.5009, 0.4949, 0.612], ["Ga", 0.6743, 0.8366, 0.609], ["Ga", 0.5047, 0.0047, 0.61], ["Ga", 0.6671, 0.3305, 0.6122], ["Ga", 0.8364, 0.664, 0.6117], ["Ga", 0.8381, 0.1707, 0.6108], ["N", 0.1715, 0.6686, 0.5985], ["N", 0.3334, 0.999, 0.5989], ["N", 0.1695, 0.1657, 0.5997], ["N", 0.3377, 0.5016, 0.5985], ["N", 0.5068, 0.8377, 0.5979], ["N", 0.4987, 0.3286, 0.5983], ["N", 0.6682, 0.6649, 0.5984], ["N", 0.8379, 0.0046, 0.5973], ["N", 0.672, 0.1681, 0.5971], ["N", 0.8348, 0.4973, 0.5979], ["N", 0.0037, 0.8332, 0.5994], ["N", 0.0037, 0.3349, 0.5965], ["Ga", 0.1672, 0.6674, 0.5557], ["Ga", 0.3325, 1.0, 0.556], ["Ga", 0.1676, 0.1663, 0.5561], ["Ga", 0.3342, 0.5004, 0.5555], ["Ga", 0.5006, 0.834, 0.5551], ["Ga", 0.4995, 0.3321, 0.5558], ["Ga", 0.6667, 0.6656, 0.5554], ["Ga", 0.8344, 0.0013, 0.5549], ["Ga", 0.6677, 0.1673, 0.555], ["Ga", 0.8332, 0.4992, 0.5554], ["Ga", 0.0009, 0.8332, 0.5561], ["Ga", 0.0002, 0.3336, 0.5547], ["N", 0.0, 0.5, 0.5417], ["N", 0.1667, 0.8333, 0.5417], ["N", 0.0, 0.0, 0.5417], ["N", 0.1667, 0.3333, 0.5417], ["N", 0.3333, 0.6667, 0.5417], ["N", 0.3333, 0.1667, 0.5417], ["N", 0.5, 0.5, 0.5417], ["N", 0.6667, 0.8333, 0.5417], ["N", 0.5, 0.0, 0.5417], ["N", 0.6667, 0.3333, 0.5417], ["N", 0.8333, 0.6667, 0.5417], ["N", 0.8333, 0.1667, 0.5417], ["Ga", 0.0, 0.5, 0.499], ["Ga", 0.1667, 0.8333, 0.499], ["Ga", 0.0, 0.0, 0.499], ["Ga", 0.1667, 0.3333, 0.499], ["Ga", 0.3333, 0.6667, 0.499], ["Ga", 0.3333, 0.1667, 0.499], ["Ga", 0.5, 0.5, 0.499], ["Ga", 0.6667, 0.8333, 0.499], ["Ga", 0.5, 0.0, 0.499], ["Ga", 0.6667, 0.3333, 0.499], ["Ga", 0.8333, 0.6667, 0.499], ["Ga", 0.8333, 0.1667, 0.499], ["N", 0.1667, 0.6667, 0.485], ["N", 0.3333, 1.0, 0.485], ["N", 0.1667, 0.1667, 0.485], ["N", 0.3333, 0.5, 0.485], ["N", 0.5, 0.8333, 0.485], ["N", 0.5, 0.3333, 0.485], ["N", 0.6667, 0.6667, 0.485], ["N", 0.8333, 1.0, 0.485], ["N", 0.6667, 0.1667, 0.485], ["N", 0.8333, 0.5, 0.485], ["N", 0.0, 0.8333, 0.485], ["N", 1.0, 0.3333, 0.485], ["Ga", 0.1667, 0.6667, 0.4423], ["Ga", 0.3333, 1.0, 0.4423], ["Ga", 0.1667, 0.1667, 0.4423], ["Ga", 0.3333, 0.5, 0.4423], ["Ga", 0.5, 0.8333, 0.4423], ["Ga", 0.5, 0.3333, 0.4423], ["Ga", 0.6667, 0.6667, 0.4423], ["Ga", 0.8333, 1.0, 0.4423], ["Ga", 0.6667, 0.1667, 0.4423], ["Ga", 0.8333, 0.5, 0.4423], ["Ga", 0.0, 0.8333, 0.4423], ["Ga", 1.0, 0.3333, 0.4423], ["N", 0.0, 0.5, 0.4284], ["N", 0.1667, 0.8333, 0.4284], ["N", 0.0, 0.0, 0.4284], ["N", 0.1667, 0.3333, 0.4284], ["N", 0.3333, 0.6667, 0.4284], ["N", 0.3333, 0.1667, 0.4284], ["N", 0.5, 0.5, 0.4284], ["N", 0.6667, 0.8333, 0.4284], ["N", 0.5, 0.0, 0.4284], ["N", 0.6667, 0.3333, 0.4284], ["N", 0.8333, 0.6667, 0.4284], ["N", 0.8333, 0.1667, 0.4284], ["Ga", 0.0, 0.5, 0.3856], ["Ga", 0.1667, 0.8333, 0.3856], ["Ga", 0.0, 0.0, 0.3856], ["Ga", 0.1667, 0.3333, 0.3856], ["Ga", 0.3333, 0.6667, 0.3856], ["Ga", 0.3333, 0.1667, 0.3856], ["Ga", 0.5, 0.5, 0.3856], ["Ga", 0.6667, 0.8333, 0.3856], ["Ga", 0.5, 0.0, 0.3856], ["Ga", 0.6667, 0.3333, 0.3856], ["Ga", 0.8333, 0.6667, 0.3856], ["Ga", 0.8333, 0.1667, 0.3856], ["N", 0.1667, 0.6667, 0.3717], ["N", 0.3333, 1.0, 0.3717], ["N", 0.1667, 0.1667, 0.3717], ["N", 0.3333, 0.5, 0.3717], ["N", 0.5, 0.8333, 0.3717], ["N", 0.5, 0.3333, 0.3717], ["N", 0.6667, 0.6667, 0.3717], ["N", 0.8333, 1.0, 0.3717], ["N", 0.6667, 0.1667, 0.3717], ["N", 0.8333, 0.5, 0.3717], ["N", 0.0, 0.8333, 0.3717], ["N", 1.0, 0.3333, 0.3717], ["H", 0.3333, 1.0, 0.3494], ["H", 0.1667, 0.1667, 0.3494], ["H", 0.3333, 0.5, 0.3494], ["H", 0.5, 0.8333, 0.3494], ["H", 0.6667, 0.6667, 0.3494], ["H", 0.6667, 0.1667, 0.3494], ["H", 0.8333, 0.5, 0.3494], ["H", 0.0, 0.8333, 0.3494], ["H", 1.0, 0.3333, 0.3494], ["Ga", 0.9961, 0.5043, 0.0011], ["Ga", 0.1694, 0.8342, 0.9994], ["Ga", 0.9907, 0.9934, 0.9981], ["Ga", 0.1639, 0.3322, 0.0068], ["Ga", 0.3279, 0.6699, 0.0002], ["Ga", 0.3288, 0.1591, 0.0001], ["Ga", 0.4961, 0.4994, 0.0031], ["Ga", 0.6601, 0.8247, 0.0028], ["Ga", 0.5127, 0.996, 0.9988], ["Ga", 0.6608, 0.3301, 1.0], ["Ga", 0.8312, 0.6661, 0.0015], ["Ga", 0.843, 0.1693, 0.9969], ["N", 0.1612, 0.6666, 0.0147], ["N", 0.3413, 0.9972, 0.0129], ["N", 0.1609, 0.162, 0.0132], ["N", 0.3282, 0.5024, 0.0147], ["N", 0.4958, 0.828, 0.0154], ["N", 0.493, 0.3291, 0.014], ["N", 0.6638, 0.6622, 0.0158], ["N", 0.8285, 0.9982, 0.0138], ["N", 0.6741, 0.169, 0.0123], ["N", 0.827, 0.4966, 0.0145], ["N", 0.0025, 0.8343, 0.0134], ["N", 0.9992, 0.3377, 0.0139], ["Ga", 0.166, 0.667, 0.057], ["Ga", 0.3349, 0.9988, 0.0561], ["Ga", 0.1658, 0.1641, 0.0571], ["Ga", 0.3337, 0.5021, 0.0578], ["Ga", 0.4994, 0.8333, 0.0574], ["Ga", 0.4995, 0.3323, 0.0569], ["Ga", 0.667, 0.6667, 0.0579], ["Ga", 0.8332, 0.0005, 0.0563], ["Ga", 0.668, 0.1667, 0.0558], ["Ga", 0.8322, 0.4994, 0.057], ["Ga", 0.0009, 0.8338, 0.0564], ["Ga", 0.9977, 0.3335, 0.0573], ["N", 0.0, 0.5, 0.0707], ["N", 0.1667, 0.8333, 0.0707], ["N", 0.0, 0.0, 0.0707], ["N", 0.1667, 0.3333, 0.0707], ["N", 0.3333, 0.6667, 0.0707], ["N", 0.3333, 0.1667, 0.0707], ["N", 0.5, 0.5, 0.0707], ["N", 0.6667, 0.8333, 0.0707], ["N", 0.5, 0.0, 0.0707], ["N", 0.6667, 0.3333, 0.0707], ["N", 0.8333, 0.6667, 0.0707], ["N", 0.8333, 0.1667, 0.0707], ["Ga", 0.0, 0.5, 0.1134], ["Ga", 0.1667, 0.8333, 0.1134], ["Ga", 0.0, 0.0, 0.1134], ["Ga", 0.1667, 0.3333, 0.1134], ["Ga", 0.3333, 0.6667, 0.1134], ["Ga", 0.3333, 0.1667, 0.1134], ["Ga", 0.5, 0.5, 0.1134], ["Ga", 0.6667, 0.8333, 0.1134], ["Ga", 0.5, 0.0, 0.1134], ["Ga", 0.6667, 0.3333, 0.1134], ["Ga", 0.8333, 0.6667, 0.1134], ["Ga", 0.8333, 0.1667, 0.1134], ["N", 0.1667, 0.6667, 0.1273], ["N", 0.3333, 1.0, 0.1273], ["N", 0.1667, 0.1667, 0.1273], ["N", 0.3333, 0.5, 0.1273], ["N", 0.5, 0.8333, 0.1273], ["N", 0.5, 0.3333, 0.1273], ["N", 0.6667, 0.6667, 0.1273], ["N", 0.8333, 1.0, 0.1273], ["N", 0.6667, 0.1667, 0.1273], ["N", 0.8333, 0.5, 0.1273], ["N", 0.0, 0.8333, 0.1273], ["N", 1.0, 0.3333, 0.1273], ["Ga", 0.1667, 0.6667, 0.1701], ["Ga", 0.3333, 1.0, 0.1701], ["Ga", 0.1667, 0.1667, 0.1701], ["Ga", 0.3333, 0.5, 0.1701], ["Ga", 0.5, 0.8333, 0.1701], ["Ga", 0.5, 0.3333, 0.1701], ["Ga", 0.6667, 0.6667, 0.1701], ["Ga", 0.8333, 1.0, 0.1701], ["Ga", 0.6667, 0.1667, 0.1701], ["Ga", 0.8333, 0.5, 0.1701], ["Ga", 0.0, 0.8333, 0.1701], ["Ga", 1.0, 0.3333, 0.1701], ["N", 0.0, 0.5, 0.184], ["N", 0.1667, 0.8333, 0.184], ["N", 0.0, 0.0, 0.184], ["N", 0.1667, 0.3333, 0.184], ["N", 0.3333, 0.6667, 0.184], ["N", 0.3333, 0.1667, 0.184], ["N", 0.5, 0.5, 0.184], ["N", 0.6667, 0.8333, 0.184], ["N", 0.5, 0.0, 0.184], ["N", 0.6667, 0.3333, 0.184], ["N", 0.8333, 0.6667, 0.184], ["N", 0.8333, 0.1667, 0.184], ["Ga", 0.0, 0.5, 0.2267], ["Ga", 0.1667, 0.8333, 0.2267], ["Ga", 0.0, 0.0, 0.2267], ["Ga", 0.1667, 0.3333, 0.2267], ["Ga", 0.3333, 0.6667, 0.2267], ["Ga", 0.3333, 0.1667, 0.2267], ["Ga", 0.5, 0.5, 0.2267], ["Ga", 0.6667, 0.8333, 0.2267], ["Ga", 0.5, 0.0, 0.2267], ["Ga", 0.6667, 0.3333, 0.2267], ["Ga", 0.8333, 0.6667, 0.2267], ["Ga", 0.8333, 0.1667, 0.2267], ["N", 0.1667, 0.6667, 0.2407], ["N", 0.3333, 1.0, 0.2407], ["N", 0.1667, 0.1667, 0.2407], ["N", 0.3333, 0.5, 0.2407], ["N", 0.5, 0.8333, 0.2407], ["N", 0.5, 0.3333, 0.2407], ["N", 0.6667, 0.6667, 0.2407], ["N", 0.8333, 1.0, 0.2407], ["N", 0.6667, 0.1667, 0.2407], ["N", 0.8333, 0.5, 0.2407], ["N", 0.0, 0.8333, 0.2407], ["N", 1.0, 0.3333, 0.2407], ["H", 0.3333, 1.0, 0.263], ["H", 0.1667, 0.1667, 0.263], ["H", 0.3333, 0.5, 0.263], ["H", 0.5, 0.8333, 0.263], ["H", 0.6667, 0.6667, 0.263], ["H", 0.6667, 0.1667, 0.263], ["H", 0.8333, 0.5, 0.263], ["H", 0.0, 0.8333, 0.263], ["H", 1.0, 0.3333, 0.263], ["Sc", 0.6671, 0.0494, 0.7703], ["Sc", 0.6568, 0.647, 0.6736], ["B", 0.58, 0.0641, 0.8254], ["O", 0.832, 0.2705, 0.7855], ["B", 0.8341, 0.6561, 0.7639], ["N", 0.1937, 0.5817, 0.7169], ["O", 0.0915, 0.697, 0.8183], ["O", 0.6865, 0.5086, 0.6982], ["O", 0.9646, 0.9819, 0.6519], ["O", 0.3044, 0.1221, 0.961], ["N", 0.9517, 0.9633, 0.9573], ["O", 0.8654, 0.7907, 0.8319], ["Sc", 0.1238, 0.9676, 0.7535], ["B", 0.792, 0.1355, 0.6749], ["B", 0.1863, 0.3111, 0.6747], ["B", 0.2422, 0.7896, 0.8912], ["Sc", 0.8542, 0.9131, 0.7975], ["O", 0.6202, 0.6875, 0.8452], ["O", 0.5031, 0.4788, 0.6526], ["O", 0.5171, 0.2968, 0.8654], ["Sc", 0.7974, 0.7875, 0.9317], ["N", 0.7088, 0.5377, 0.7518], ["Sc", 0.4275, 0.3543, 0.7685], ["N", 0.9796, 0.8401, 0.9024], ["Sc", 0.7821, 0.4952, 0.9375], ["O", 0.1238, 0.2152, 0.9262], ["Sc", 0.2022, 0.6643, 0.6745], ["O", 0.5559, 0.121, 0.9053], ["B", 0.0504, 0.4911, 0.7251], ["O", 0.1678, 0.9667, 0.8202], ["O", 0.972, 0.5179, 0.9605], ["N", 0.3958, 0.6288, 0.8224], ["Sc", 0.2472, 0.2666, 0.8888], ["O", 0.3356, 0.1534, 0.6559], ["B", 0.9745, 0.2556, 0.8572], ["B", 0.0531, 0.267, 0.9411], ["O", 0.2229, 0.3165, 0.7508], ["O", 0.0663, 0.0918, 0.7287], ["N", 0.6288, 0.7776, 0.7958], ["O", 0.3213, 0.1328, 0.7643], ["O", 0.5104, 0.6664, 0.6965], ["O", 0.551, 0.2531, 0.7782], ["O", 0.2843, 0.1005, 0.9032], ["B", 0.736, 0.6775, 0.8367], ["O", 0.4866, 0.4071, 0.7245], ["O", 0.5195, 0.0331, 0.6508], ["N", 0.4597, 0.3779, 0.9184], ["O", 0.2311, 0.7307, 0.9161], ["O", 0.4696, 0.6078, 0.7583], ["B", 0.0469, 0.6992, 0.7902], ["O", 0.7046, 0.8442, 0.6506], ["N", 0.4388, 0.9892, 0.7695], ["O", 0.9323, 0.4946, 0.713], ["O", 0.8214, 0.848, 0.6923], ["B", 0.5724, 0.1655, 0.6643], ["Sc", 0.0626, 0.8363, 0.8582], ["O", 0.1439, 0.8085, 0.7729], ["N", 0.9487, 0.6354, 0.8719], ["O", 0.7098, 0.5409, 0.8364], ["O", 0.3688, 0.702, 0.6512], ["Sc", 0.2886, 0.413, 0.8331], ["N", 0.6508, 0.305, 0.6533], ["O", 0.112, 0.3172, 0.8639], ["O", 0.9456, 0.2669, 0.8274], ["N", 0.702, 0.059, 0.6956], ["Sc", 0.3113, 0.9825, 0.6833], ["O", 0.3733, 0.845, 0.6994], ["N", 0.8758, 0.2136, 0.6533], ["O", 0.3082, 0.7053, 0.9618], ["O", 0.6298, 0.7974, 0.9627], ["Sc", 0.5664, 0.3115, 0.8238], ["Sc", 0.5688, 0.4896, 0.8779], ["Sc", 0.8316, 0.4839, 0.6733], ["Sc", 0.5281, 0.8419, 0.6795], ["O", 0.1789, 0.8303, 0.9573], ["O", 0.3776, 0.4527, 0.8718], ["B", 0.0068, 0.3527, 0.6546], ["Sc", 0.1262, 0.9878, 0.9326], ["Sc", 0.8337, 0.9315, 0.7328], ["N", 0.9248, 0.1784, 0.9578], ["N", 0.2679, 0.8613, 0.8671], ["N", 0.1371, 0.3451, 0.6517], ["N", 0.7578, 0.9735, 0.928], ["B", 0.298, 0.6041, 0.7995], ["O", 0.8211, 0.6375, 0.6517], ["O", 0.8626, 0.0602, 0.7676], ["O", 0.8671, 0.1896, 0.8763], ["O", 0.0727, 0.1037, 0.8027], ["O", 0.7626, 0.3276, 0.8303], ["N", 0.4658, 0.0715, 0.8301], ["O", 0.6921, 0.1935, 0.7367], ["B", 0.2394, 0.7553, 0.9469], ["O", 0.3013, 0.71, 0.7831], ["O", 0.4316, 0.3796, 0.8101], ["B", 0.8071, 0.2369, 0.8167], ["Sc", 0.815, 0.3996, 0.7556], ["N", 0.5321, 0.1575, 0.6954], ["B", 0.9801, 0.4299, 0.9401], ["O", 0.1847, 0.8243, 0.6551], ["B", 0.8424, 0.9013, 0.6647], ["O", 0.1907, 0.4621, 0.7976], ["O", 0.0925, 0.408, 0.94], ["B", 0.5426, 0.7003, 0.8206], ["N", 0.0107, 0.4835, 0.6534], ["B", 0.882, 0.0372, 0.9474], ["B", 0.5708, 0.7411, 0.7668], ["O", 0.2055, 0.9192, 0.7206], ["B", 0.1581, 0.0875, 0.823], ["O", 0.5884, 0.9957, 0.9609], ["B", 0.6467, 0.9194, 0.9504], ["O", 0.0054, 0.3937, 0.7472], ["Sc", 0.0292, 0.2786, 0.781], ["N", 0.7485, 0.6083, 0.9048], ["N", 0.7004, 0.0768, 0.8173], ["O", 0.6234, 0.8531, 0.7462], ["B", 0.4559, 0.4456, 0.9413], ["O", 0.8054, 0.6535, 0.9621], ["Sc", 0.4634, 0.2004, 0.9332], ["Sc", 0.477, 0.3215, 0.6803], ["N", 0.2392, 0.2984, 0.6993], ["Sc", 0.4157, 0.0864, 0.8734], ["Sc", 0.3528, 0.5246, 0.7227], ["Sc", 0.2991, 0.8802, 0.8095], ["B", 0.1705, 0.2284, 0.7268], ["B", 0.6319, 0.4922, 0.7265], ["N", 0.9094, 0.6008, 0.7815], ["O", 0.6347, 0.3264, 0.9596], ["Sc", 0.2941, 0.8077, 0.743], ["B", 0.8925, 0.6905, 0.8931], ["N", 0.8851, 0.8105, 0.7606], ["O", 0.8687, 0.3707, 0.9215], ["Sc", 0.8964, 0.5366, 0.8335], ["Sc", 0.7567, 0.1576, 0.9107], ["B", 0.4396, 0.1191, 0.77], ["O", 0.223, 0.1736, 0.8461], ["O", 0.4557, 0.5103, 0.964], ["B", 0.6361, 0.1382, 0.7104]]}, "structure_after_r2scan": {"lattice_angstrom": [[9.567, 5.524, 0.0], [-9.567, 5.524, 0.0], [0.0, 0.0, 45.817]], "sites_fractional": [["Ga", 0.0033, 0.5029, 0.6115], ["Ga", 0.1697, 0.8344, 0.6146], ["Ga", 0.999, 0.0006, 0.6125], ["Ga", 0.1688, 0.336, 0.6113], ["Ga", 0.3405, 0.6718, 0.6119], ["Ga", 0.3348, 0.1661, 0.6149], ["Ga", 0.5008, 0.4966, 0.6127], ["Ga", 0.673, 0.8377, 0.6095], ["Ga", 0.5038, 0.0059, 0.6105], ["Ga", 0.6665, 0.3321, 0.6127], ["Ga", 0.8355, 0.6656, 0.6124], ["Ga", 0.8373, 0.172, 0.6113], ["N", 0.1711, 0.67, 0.5986], ["N", 0.3332, 0.0008, 0.5989], ["N", 0.1684, 0.167, 0.5997], ["N", 0.3371, 0.5025, 0.5987], ["N", 0.5063, 0.8391, 0.5979], ["N", 0.4986, 0.3307, 0.5983], ["N", 0.6677, 0.6665, 0.5985], ["N", 0.8369, 0.0058, 0.5973], ["N", 0.6715, 0.1694, 0.5972], ["N", 0.8344, 0.4994, 0.5981], ["N", 0.0028, 0.8344, 0.5994], ["N", 0.0033, 0.336, 0.5968], ["Ga", 0.1671, 0.6675, 0.556], ["Ga", 0.3325, 0.0002, 0.5562], ["Ga", 0.1675, 0.1666, 0.5564], ["Ga", 0.3341, 0.5004, 0.5559], ["Ga", 0.5006, 0.8343, 0.5553], ["Ga", 0.4994, 0.3324, 0.5561], ["Ga", 0.6666, 0.6657, 0.5558], ["Ga", 0.8343, 0.0016, 0.5552], ["Ga", 0.6677, 0.1675, 0.5553], ["Ga", 0.8331, 0.4995, 0.5558], ["Ga", 0.0007, 0.8332, 0.5564], ["Ga", 0.0002, 0.3338, 0.5551], ["N", 0.0, 0.5, 0.5417], ["N", 0.1667, 0.8333, 0.5417], ["N", 0.0, 0.0, 0.5417], ["N", 0.1667, 0.3333, 0.5417], ["N", 0.3333, 0.6667, 0.5417], ["N", 0.3333, 0.1667, 0.5417], ["N", 0.5, 0.5, 0.5417], ["N", 0.6667, 0.8333, 0.5417], ["N", 0.5, 0.0, 0.5417], ["N", 0.6667, 0.3333, 0.5417], ["N", 0.8333, 0.6667, 0.5417], ["N", 0.8333, 0.1667, 0.5417], ["Ga", 0.0, 0.5, 0.499], ["Ga", 0.1667, 0.8333, 0.499], ["Ga", 0.0, 0.0, 0.499], ["Ga", 0.1667, 0.3333, 0.499], ["Ga", 0.3333, 0.6667, 0.499], ["Ga", 0.3333, 0.1667, 0.499], ["Ga", 0.5, 0.5, 0.499], ["Ga", 0.6667, 0.8333, 0.499], ["Ga", 0.5, 0.0, 0.499], ["Ga", 0.6667, 0.3333, 0.499], ["Ga", 0.8333, 0.6667, 0.499], ["Ga", 0.8333, 0.1667, 0.499], ["N", 0.1667, 0.6667, 0.485], ["N", 0.3333, 1.0, 0.485], ["N", 0.1667, 0.1667, 0.485], ["N", 0.3333, 0.5, 0.485], ["N", 0.5, 0.8333, 0.485], ["N", 0.5, 0.3333, 0.485], ["N", 0.6667, 0.6667, 0.485], ["N", 0.8333, 1.0, 0.485], ["N", 0.6667, 0.1667, 0.485], ["N", 0.8333, 0.5, 0.485], ["N", 0.0, 0.8333, 0.485], ["N", 1.0, 0.3333, 0.485], ["Ga", 0.1667, 0.6667, 0.4423], ["Ga", 0.3333, 1.0, 0.4423], ["Ga", 0.1667, 0.1667, 0.4423], ["Ga", 0.3333, 0.5, 0.4423], ["Ga", 0.5, 0.8333, 0.4423], ["Ga", 0.5, 0.3333, 0.4423], ["Ga", 0.6667, 0.6667, 0.4423], ["Ga", 0.8333, 1.0, 0.4423], ["Ga", 0.6667, 0.1667, 0.4423], ["Ga", 0.8333, 0.5, 0.4423], ["Ga", 0.0, 0.8333, 0.4423], ["Ga", 1.0, 0.3333, 0.4423], ["N", 0.0, 0.5, 0.4284], ["N", 0.1667, 0.8333, 0.4284], ["N", 0.0, 0.0, 0.4284], ["N", 0.1667, 0.3333, 0.4284], ["N", 0.3333, 0.6667, 0.4284], ["N", 0.3333, 0.1667, 0.4284], ["N", 0.5, 0.5, 0.4284], ["N", 0.6667, 0.8333, 0.4284], ["N", 0.5, 0.0, 0.4284], ["N", 0.6667, 0.3333, 0.4284], ["N", 0.8333, 0.6667, 0.4284], ["N", 0.8333, 0.1667, 0.4284], ["Ga", 0.0, 0.5, 0.3856], ["Ga", 0.1667, 0.8333, 0.3856], ["Ga", 0.0, 0.0, 0.3856], ["Ga", 0.1667, 0.3333, 0.3856], ["Ga", 0.3333, 0.6667, 0.3856], ["Ga", 0.3333, 0.1667, 0.3856], ["Ga", 0.5, 0.5, 0.3856], ["Ga", 0.6667, 0.8333, 0.3856], ["Ga", 0.5, 0.0, 0.3856], ["Ga", 0.6667, 0.3333, 0.3856], ["Ga", 0.8333, 0.6667, 0.3856], ["Ga", 0.8333, 0.1667, 0.3856], ["N", 0.1667, 0.6667, 0.3717], ["N", 0.3333, 1.0, 0.3717], ["N", 0.1667, 0.1667, 0.3717], ["N", 0.3333, 0.5, 0.3717], ["N", 0.5, 0.8333, 0.3717], ["N", 0.5, 0.3333, 0.3717], ["N", 0.6667, 0.6667, 0.3717], ["N", 0.8333, 1.0, 0.3717], ["N", 0.6667, 0.1667, 0.3717], ["N", 0.8333, 0.5, 0.3717], ["N", 0.0, 0.8333, 0.3717], ["N", 1.0, 0.3333, 0.3717], ["H", 0.3333, 1.0, 0.3494], ["H", 0.1667, 0.1667, 0.3494], ["H", 0.3333, 0.5, 0.3494], ["H", 0.5, 0.8333, 0.3494], ["H", 0.6667, 0.6667, 0.3494], ["H", 0.6667, 0.1667, 0.3494], ["H", 0.8333, 0.5, 0.3494], ["H", 0.0, 0.8333, 0.3494], ["H", 1.0, 0.3333, 0.3494], ["Ga", 0.9954, 0.5034, 0.0], ["Ga", 0.1694, 0.8342, 0.9991], ["Ga", 0.9912, 0.9929, 0.9981], ["Ga", 0.1632, 0.3312, 0.0056], ["Ga", 0.327, 0.6704, 0.9992], ["Ga", 0.3306, 0.1604, 0.0003], ["Ga", 0.4943, 0.4984, 0.0024], ["Ga", 0.66, 0.8248, 0.0024], ["Ga", 0.5124, 0.9962, 0.9988], ["Ga", 0.6631, 0.3285, 0.0003], ["Ga", 0.8294, 0.6635, 0.0], ["Ga", 0.8436, 0.1701, 0.9971], ["N", 0.1605, 0.666, 0.0144], ["N", 0.341, 0.9968, 0.0132], ["N", 0.1615, 0.1621, 0.0135], ["N", 0.3275, 0.5028, 0.0143], ["N", 0.4949, 0.827, 0.0152], ["N", 0.4948, 0.3304, 0.0142], ["N", 0.6627, 0.6613, 0.0153], ["N", 0.8284, 0.9976, 0.0139], ["N", 0.6742, 0.1665, 0.0132], ["N", 0.828, 0.497, 0.0145], ["N", 0.0007, 0.8318, 0.0131], ["N", 0.9999, 0.3385, 0.0141], ["Ga", 0.1657, 0.6668, 0.0565], ["Ga", 0.3349, 0.9986, 0.056], ["Ga", 0.1658, 0.1645, 0.0568], ["Ga", 0.3333, 0.5021, 0.0573], ["Ga", 0.499, 0.833, 0.057], ["Ga", 0.4997, 0.3327, 0.0567], ["Ga", 0.667, 0.6665, 0.0573], ["Ga", 0.8329, 0.0005, 0.0562], ["Ga", 0.6679, 0.1662, 0.0559], ["Ga", 0.8324, 0.4998, 0.0566], ["Ga", 0.0004, 0.8331, 0.0559], ["Ga", 0.998, 0.3339, 0.057], ["N", 0.0, 0.5, 0.0707], ["N", 0.1667, 0.8333, 0.0707], ["N", 0.0, 0.0, 0.0707], ["N", 0.1667, 0.3333, 0.0707], ["N", 0.3333, 0.6667, 0.0707], ["N", 0.3333, 0.1667, 0.0707], ["N", 0.5, 0.5, 0.0707], ["N", 0.6667, 0.8333, 0.0707], ["N", 0.5, 0.0, 0.0707], ["N", 0.6667, 0.3333, 0.0707], ["N", 0.8333, 0.6667, 0.0707], ["N", 0.8333, 0.1667, 0.0707], ["Ga", 0.0, 0.5, 0.1134], ["Ga", 0.1667, 0.8333, 0.1134], ["Ga", 0.0, 0.0, 0.1134], ["Ga", 0.1667, 0.3333, 0.1134], ["Ga", 0.3333, 0.6667, 0.1134], ["Ga", 0.3333, 0.1667, 0.1134], ["Ga", 0.5, 0.5, 0.1134], ["Ga", 0.6667, 0.8333, 0.1134], ["Ga", 0.5, 0.0, 0.1134], ["Ga", 0.6667, 0.3333, 0.1134], ["Ga", 0.8333, 0.6667, 0.1134], ["Ga", 0.8333, 0.1667, 0.1134], ["N", 0.1667, 0.6667, 0.1273], ["N", 0.3333, 1.0, 0.1273], ["N", 0.1667, 0.1667, 0.1273], ["N", 0.3333, 0.5, 0.1273], ["N", 0.5, 0.8333, 0.1273], ["N", 0.5, 0.3333, 0.1273], ["N", 0.6667, 0.6667, 0.1273], ["N", 0.8333, 1.0, 0.1273], ["N", 0.6667, 0.1667, 0.1273], ["N", 0.8333, 0.5, 0.1273], ["N", 0.0, 0.8333, 0.1273], ["N", 1.0, 0.3333, 0.1273], ["Ga", 0.1667, 0.6667, 0.1701], ["Ga", 0.3333, 1.0, 0.1701], ["Ga", 0.1667, 0.1667, 0.1701], ["Ga", 0.3333, 0.5, 0.1701], ["Ga", 0.5, 0.8333, 0.1701], ["Ga", 0.5, 0.3333, 0.1701], ["Ga", 0.6667, 0.6667, 0.1701], ["Ga", 0.8333, 1.0, 0.1701], ["Ga", 0.6667, 0.1667, 0.1701], ["Ga", 0.8333, 0.5, 0.1701], ["Ga", 0.0, 0.8333, 0.1701], ["Ga", 1.0, 0.3333, 0.1701], ["N", 0.0, 0.5, 0.184], ["N", 0.1667, 0.8333, 0.184], ["N", 0.0, 0.0, 0.184], ["N", 0.1667, 0.3333, 0.184], ["N", 0.3333, 0.6667, 0.184], ["N", 0.3333, 0.1667, 0.184], ["N", 0.5, 0.5, 0.184], ["N", 0.6667, 0.8333, 0.184], ["N", 0.5, 0.0, 0.184], ["N", 0.6667, 0.3333, 0.184], ["N", 0.8333, 0.6667, 0.184], ["N", 0.8333, 0.1667, 0.184], ["Ga", 0.0, 0.5, 0.2267], ["Ga", 0.1667, 0.8333, 0.2267], ["Ga", 0.0, 0.0, 0.2267], ["Ga", 0.1667, 0.3333, 0.2267], ["Ga", 0.3333, 0.6667, 0.2267], ["Ga", 0.3333, 0.1667, 0.2267], ["Ga", 0.5, 0.5, 0.2267], ["Ga", 0.6667, 0.8333, 0.2267], ["Ga", 0.5, 0.0, 0.2267], ["Ga", 0.6667, 0.3333, 0.2267], ["Ga", 0.8333, 0.6667, 0.2267], ["Ga", 0.8333, 0.1667, 0.2267], ["N", 0.1667, 0.6667, 0.2407], ["N", 0.3333, 1.0, 0.2407], ["N", 0.1667, 0.1667, 0.2407], ["N", 0.3333, 0.5, 0.2407], ["N", 0.5, 0.8333, 0.2407], ["N", 0.5, 0.3333, 0.2407], ["N", 0.6667, 0.6667, 0.2407], ["N", 0.8333, 1.0, 0.2407], ["N", 0.6667, 0.1667, 0.2407], ["N", 0.8333, 0.5, 0.2407], ["N", 0.0, 0.8333, 0.2407], ["N", 1.0, 0.3333, 0.2407], ["H", 0.3333, 1.0, 0.263], ["H", 0.1667, 0.1667, 0.263], ["H", 0.3333, 0.5, 0.263], ["H", 0.5, 0.8333, 0.263], ["H", 0.6667, 0.6667, 0.263], ["H", 0.6667, 0.1667, 0.263], ["H", 0.8333, 0.5, 0.263], ["H", 0.0, 0.8333, 0.263], ["H", 1.0, 0.3333, 0.263], ["Sc", 0.6675, 0.0637, 0.7696], ["Sc", 0.6559, 0.6513, 0.6752], ["B", 0.5791, 0.0706, 0.825], ["O", 0.8263, 0.2814, 0.7851], ["B", 0.829, 0.6663, 0.7652], ["N", 0.1931, 0.5869, 0.7164], ["O", 0.0927, 0.7069, 0.8174], ["O", 0.6813, 0.5078, 0.6987], ["O", 0.9611, 0.9827, 0.6518], ["O", 0.3093, 0.1252, 0.9616], ["N", 0.9511, 0.9623, 0.9579], ["O", 0.8602, 0.7984, 0.8321], ["Sc", 0.1264, 0.972, 0.7569], ["B", 0.7905, 0.1416, 0.6755], ["B", 0.1838, 0.3134, 0.6757], ["B", 0.2332, 0.7941, 0.8904], ["Sc", 0.8479, 0.9256, 0.7988], ["O", 0.6139, 0.6908, 0.8455], ["O", 0.5036, 0.4838, 0.653], ["O", 0.5061, 0.2965, 0.8645], ["Sc", 0.8007, 0.7913, 0.9308], ["N", 0.705, 0.5533, 0.752], ["Sc", 0.4213, 0.3651, 0.7695], ["N", 0.9868, 0.8514, 0.9029], ["Sc", 0.7606, 0.4865, 0.9345], ["O", 0.118, 0.2097, 0.9248], ["Sc", 0.1999, 0.6673, 0.6745], ["O", 0.5591, 0.1198, 0.9039], ["B", 0.0509, 0.5011, 0.7255], ["O", 0.1681, 0.9761, 0.809], ["O", 0.9651, 0.5094, 0.96], ["N", 0.3952, 0.6515, 0.8241], ["Sc", 0.2251, 0.2451, 0.8857], ["O", 0.3345, 0.1596, 0.6556], ["B", 0.9757, 0.2562, 0.8544], ["B", 0.0513, 0.2667, 0.9399], ["O", 0.2179, 0.3253, 0.7518], ["O", 0.0663, 0.0963, 0.7309], ["N", 0.6264, 0.787, 0.7965], ["O", 0.3227, 0.1504, 0.7616], ["O", 0.5085, 0.6721, 0.6969], ["O", 0.5469, 0.2651, 0.7786], ["O", 0.2959, 0.1139, 0.9052], ["B", 0.7324, 0.6839, 0.8373], ["O", 0.482, 0.4157, 0.7252], ["O", 0.5177, 0.0357, 0.6508], ["N", 0.5275, 0.3963, 0.9218], ["O", 0.226, 0.7355, 0.9154], ["O", 0.4674, 0.6166, 0.7591], ["B", 0.042, 0.7011, 0.7895], ["O", 0.7013, 0.8473, 0.6507], ["N", 0.4347, 0.002, 0.7685], ["O", 0.9328, 0.5035, 0.713], ["O", 0.8175, 0.8561, 0.6928], ["B", 0.5691, 0.1683, 0.6643], ["Sc", 0.0652, 0.8533, 0.8567], ["O", 0.1336, 0.7962, 0.7695], ["N", 0.9574, 0.6532, 0.8709], ["O", 0.7071, 0.5474, 0.8374], ["O", 0.3685, 0.7067, 0.6512], ["Sc", 0.3005, 0.4445, 0.8349], ["N", 0.6496, 0.3081, 0.6536], ["O", 0.1146, 0.3087, 0.8595], ["O", 0.9439, 0.2823, 0.8264], ["N", 0.6995, 0.069, 0.6963], ["Sc", 0.305, 0.9865, 0.6837], ["O", 0.3698, 0.8496, 0.6987], ["N", 0.8748, 0.2164, 0.6536], ["O", 0.3026, 0.7022, 0.9608], ["O", 0.6287, 0.7989, 0.9625], ["Sc", 0.5628, 0.316, 0.8235], ["Sc", 0.5696, 0.4911, 0.8781], ["Sc", 0.8289, 0.4862, 0.674], ["Sc", 0.5268, 0.8479, 0.68], ["O", 0.1782, 0.832, 0.9575], ["O", 0.3694, 0.4382, 0.8757], ["B", 0.0057, 0.3552, 0.6548], ["Sc", 0.1291, 0.9949, 0.9325], ["Sc", 0.839, 0.9422, 0.734], ["N", 0.932, 0.1809, 0.9591], ["N", 0.2631, 0.8692, 0.8666], ["N", 0.1361, 0.348, 0.6523], ["N", 0.7601, 0.9807, 0.929], ["B", 0.2993, 0.6192, 0.7998], ["O", 0.818, 0.6398, 0.6522], ["O", 0.8616, 0.0731, 0.7678], ["O", 0.8748, 0.1875, 0.8746], ["O", 0.0644, 0.1174, 0.8059], ["O", 0.7589, 0.3365, 0.8305], ["N", 0.4633, 0.0749, 0.8298], ["O", 0.6901, 0.2084, 0.7362], ["B", 0.2355, 0.7554, 0.946], ["O", 0.3069, 0.723, 0.7823], ["O", 0.4171, 0.3797, 0.8122], ["B", 0.8028, 0.2475, 0.8162], ["Sc", 0.8157, 0.4134, 0.7555], ["N", 0.5256, 0.1613, 0.6951], ["B", 0.9724, 0.4269, 0.9384], ["O", 0.1815, 0.8274, 0.6549], ["B", 0.8389, 0.9053, 0.6649], ["O", 0.1948, 0.4768, 0.7988], ["O", 0.0845, 0.4041, 0.9362], ["B", 0.5422, 0.714, 0.8213], ["N", 0.0083, 0.4854, 0.6534], ["B", 0.8845, 0.0391, 0.9482], ["B", 0.5691, 0.7516, 0.7673], ["O", 0.2075, 0.9287, 0.7213], ["B", 0.1427, 0.0754, 0.8217], ["O", 0.5819, 0.9936, 0.9608], ["B", 0.6458, 0.9219, 0.9504], ["O", 0.0063, 0.4093, 0.7486], ["Sc", 0.028, 0.2912, 0.7816], ["N", 0.7553, 0.6227, 0.9027], ["N", 0.7012, 0.0869, 0.8168], ["O", 0.623, 0.8628, 0.7467], ["B", 0.4799, 0.444, 0.9421], ["O", 0.7943, 0.6446, 0.9611], ["Sc", 0.4721, 0.1912, 0.9345], ["Sc", 0.4738, 0.3253, 0.6813], ["N", 0.2353, 0.3016, 0.7005], ["Sc", 0.4132, 0.0878, 0.8732], ["Sc", 0.3523, 0.5314, 0.7234], ["Sc", 0.3021, 0.8865, 0.8073], ["B", 0.1682, 0.2328, 0.7283], ["B", 0.6277, 0.4999, 0.7272], ["N", 0.8995, 0.6059, 0.783], ["O", 0.6422, 0.3089, 0.961], ["Sc", 0.2945, 0.8175, 0.742], ["B", 0.9003, 0.7041, 0.8925], ["N", 0.8844, 0.8223, 0.7624], ["O", 0.8611, 0.3702, 0.9195], ["Sc", 0.8965, 0.547, 0.8332], ["Sc", 0.7577, 0.1585, 0.9081], ["B", 0.4365, 0.1328, 0.7689], ["O", 0.1765, 0.0977, 0.8512], ["O", 0.4369, 0.4862, 0.9634], ["B", 0.6321, 0.1481, 0.7104]]}, "definitions": "The barrier for holes is the channel's valence edge less the insulator's, and that for electrons is the insulator's conduction edge less the channel's. By our own rule, the glass's valence edge passes over one filled level for every 20 anions, which in oxides usually puts it 0.2 to 0.7 eV under the highest, and with nitrogen can put it further. Its conduction edge passes over up to as many empty levels that are spread over fewer than ten atoms.", "run_times": ["r²SCAN and HSE06 on the channel's crystal (4 atoms): 11 s on 16 vCPUs (Intel Xeon).", "melt, quench and vibrations of the glass with PET-MAD, 6 runs (120 atoms): 2,252 to 2,642 s each on 4 vCPUs (AMD EPYC).", "r²SCAN relaxation of the glass in the DFT code, 6 runs (120 atoms): 533 to 1,695 s each on 16 vCPUs (AMD EPYC, Intel Xeon).", "levels of the glass in the DFT code, once with HSE06 and twice with dielectric-dependent PBE0, 6 runs (120 atoms): 348 to 788 s each on 16 vCPUs (Intel Xeon).", "melt and quench of the insulator on the channel with PET-MAD, 10 runs (305 atoms): 842 to 1,966 s each on 16 vCPUs (AMD EPYC, Intel Xeon).", "r²SCAN relaxation of the stack in the DFT code, 10 runs (395 atoms): 420 to 1,782 s each on 16 vCPUs (Intel Xeon)."]}